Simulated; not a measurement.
{"formula": "C24H22FeN4O2", "space_group": "P-1", "property": "electric field gradients and quadrupole couplings", "method": {"name": "r²SCAN+rVV10", "program": "dft", "known_error": "In our tests on 74 crystals, 83 quadrupole couplings of various elements lay typically 10% from the measured ones, and within 25% four times in five, though small ones can be far off."}, "notes": ["The gradients are for atoms at rest. Vzz is the tensor's principal value of largest size. A coupling is the size of eQVzz/h, for the isotope's tabulated quadrupole moment Q (Stone, IAEA, INDC(NDS)-0833, 2021). A site's number counts its element's sites in the structure's order.", "Our tests had no ²H, and no ¹⁴N in a molecule. Where water or a CH₃, NH₃ or NH₄ group turns, a measured coupling is an average, and can be far smaller.", "The remaining notes are on the crystal's structure and ground state.", "In a crystal of molecules, the gap in r²SCAN+rVV10 was typically 35 to 45% narrower than by G₀W₀ in our tests."], "structure": {"cell": {"a": 6.317, "b": 7.755, "c": 9.729, "alpha": 84.7, "beta": 88.94, "gamma": 85.15}, "sites": [["N", "2i", 0.0527, 0.8865, 0.3684], ["N", "2i", 0.2757, 0.3377, 0.6846], ["H", "2i", 0.0621, 0.1785, 0.6731], ["H", "2i", 0.0661, 0.6618, 0.1273], ["H", "2i", 0.0853, 0.6948, 0.5296], ["H", "2i", 0.1769, 0.4731, 0.3478], ["H", "2i", 0.181, 0.5396, 0.803], ["H", "2i", 0.2337, 0.269, 0.0686], ["H", "2i", 0.2528, 0.8654, 0.5385], ["H", "2i", 0.3216, 0.0052, 0.7967], ["H", "2i", 0.4069, 0.8312, 0.0442], ["H", "2i", 0.4004, 0.1494, 0.5617], ["H", "2i", 0.475, 0.3254, 0.2222], ["Fe", "1a", 0, 0, 0], ["C", "2i", 0.005, 0.8908, 0.819], ["C", "2i", 0.0763, 0.2243, 0.0726], ["C", "2i", 0.0823, 0.739, 0.0302], ["C", "2i", 0.1253, 0.0286, 0.2984], ["C", "2i", 0.1868, 0.7813, 0.4693], ["C", "2i", 0.2159, 0.924, 0.8562], ["C", "2i", 0.2626, 0.8298, 0.9863], ["C", "2i", 0.3122, 0.4802, 0.7453], ["C", "2i", 0.3297, 0.5281, 0.3378], ["C", "2i", 0.3628, 0.6788, 0.3985], ["C", "2i", 0.435, 0.2619, 0.6136], ["C", "2i", 0.4948, 0.4464, 0.2654], ["O", "2i", 0.2908, 0.0897, 0.3289]], "relaxed_in": "r²SCAN+rVV10", "starting_structure": "a measured one from the Crystallography Open Database"}, "values": {"sites": {"N1": {"Vzz_1e21_V_per_m2": -7.62, "asymmetry": 0.41, "Vzz_axis": "at 82° to the line to its nearest atom, an H", "isotope": "14N", "quadrupole_coupling_size_MHz": 3.77, "highest_NQR_line_MHz": 3.21}, "N2": {"Vzz_1e21_V_per_m2": -9.06, "asymmetry": 0.3, "Vzz_axis": "at 59° to its shortest bond (to C)", "isotope": "14N", "quadrupole_coupling_size_MHz": 4.48, "highest_NQR_line_MHz": 3.69}, "H1": {"Vzz_1e21_V_per_m2": 2.87, "asymmetry": 0.19, "isotope": "2H", "quadrupole_coupling_size_MHz": 0.199, "highest_NQR_line_MHz": 0.158}, "H2": {"Vzz_1e21_V_per_m2": 2.99, "asymmetry": 0.05, "isotope": "2H", "quadrupole_coupling_size_MHz": 0.206, "highest_NQR_line_MHz": 0.158}, "H3": {"Vzz_1e21_V_per_m2": 2.75, "asymmetry": 0.04, "isotope": "2H", "quadrupole_coupling_size_MHz": 0.19, "highest_NQR_line_MHz": 0.145}, "H4": {"Vzz_1e21_V_per_m2": 2.85, "asymmetry": 0.04, "isotope": "2H", "quadrupole_coupling_size_MHz": 0.197, "highest_NQR_line_MHz": 0.149}, "H5": {"Vzz_1e21_V_per_m2": 2.79, "asymmetry": 0.08, "isotope": "2H", "quadrupole_coupling_size_MHz": 0.193, "highest_NQR_line_MHz": 0.148}, "H6": {"Vzz_1e21_V_per_m2": 2.99, "asymmetry": 0.04, "isotope": "2H", "quadrupole_coupling_size_MHz": 0.207, "highest_NQR_line_MHz": 0.158}, "H7": {"Vzz_1e21_V_per_m2": 2.72, "asymmetry": 0.04, "isotope": "2H", "quadrupole_coupling_size_MHz": 0.188, "highest_NQR_line_MHz": 0.143}, "H8": {"Vzz_1e21_V_per_m2": 2.92, "asymmetry": 0.07, "isotope": "2H", "quadrupole_coupling_size_MHz": 0.202, "highest_NQR_line_MHz": 0.155}, "H9": {"Vzz_1e21_V_per_m2": 2.95, "asymmetry": 0.05, "isotope": "2H", "quadrupole_coupling_size_MHz": 0.204, "highest_NQR_line_MHz": 0.155}, "H10": {"Vzz_1e21_V_per_m2": 2.71, "asymmetry": 0.1, "isotope": "2H", "quadrupole_coupling_size_MHz": 0.187, "highest_NQR_line_MHz": 0.145}, "H11": {"Vzz_1e21_V_per_m2": 2.86, "asymmetry": 0.05, "isotope": "2H", "quadrupole_coupling_size_MHz": 0.198, "highest_NQR_line_MHz": 0.151}, "Fe": {"Vzz_1e21_V_per_m2": 11.6, "asymmetry": 0.15}, "C1": {"Vzz_1e21_V_per_m2": 1.47, "asymmetry": 0.02}, "C2": {"Vzz_1e21_V_per_m2": 2.0, "asymmetry": 0.31}, "C3": {"Vzz_1e21_V_per_m2": 2.12, "asymmetry": 0.27}, "C4": {"Vzz_1e21_V_per_m2": 3.29, "asymmetry": 0.32}, "C5": {"Vzz_1e21_V_per_m2": 2.66, "asymmetry": 0.55}, "C6": {"Vzz_1e21_V_per_m2": 1.89, "asymmetry": 0.48}, "C7": {"Vzz_1e21_V_per_m2": 1.96, "asymmetry": 0.2}, "C8": {"Vzz_1e21_V_per_m2": 2.86, "asymmetry": 0.67}, "C9": {"Vzz_1e21_V_per_m2": 3.52, "asymmetry": 0.18}, "C10": {"Vzz_1e21_V_per_m2": 2.84, "asymmetry": 0.3}, "C11": {"Vzz_1e21_V_per_m2": 3.12, "asymmetry": 0.61}, "C12": {"Vzz_1e21_V_per_m2": 3.25, "asymmetry": 0.06}, "O": {"Vzz_1e21_V_per_m2": -14.9, "asymmetry": 0.26, "isotope": "17O", "quadrupole_coupling_size_MHz": 9.22, "highest_NQR_line_MHz": 2.73}}}, "ground_state": {"method": "r²SCAN+rVV10", "program": "dft", "energy_above_hull_meV_per_atom": 198, "magnetic_order": "none"}, "notes_on_the_results": {"notes": ["By Löwdin's projections, N1's p orbital along the axis of Vzz holds 1.61 electrons, and the two across it 1.23 each on average; N2's p orbital along the axis of Vzz holds 1.59 electrons, and the two across it 1.16 each on average. These counts move charge from anions to cations, so they compare only between sites with like neighbours, and to about 0.03 electron. In our tests such counts followed large changes of a gradient, but not always those of about 10%.", "The remaining notes are on the crystal's structure and ground state.", "Its volume ends 5% smaller than in the measured structure from which it began. The calculation leaves out thermal and zero-point expansion."]}, "run_times": {"this_property": ["r²SCAN+rVV10 single point with electric field gradients (53 atoms, 80 k-points): 26 s on 16 vCPUs (AMD EPYC).", "r²SCAN+rVV10 single point (53 atoms, 80 k-points): 36 s on 16 vCPUs (AMD EPYC).", "Together these used 17 vCPU-minutes."]}}